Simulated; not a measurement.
{"step": "MoCl5* → MoCl4* + Cl*", "covered_by": "I*, 7 in the cell, or 5.2 a nm²", "face": "Mo₃Si(110)", "about": "Part of a network of reactions for the thermal atomic layer deposition of Mo3Si on itself. The slab was cut from the crystal at rev-vdW-DF2's lattice (a = 4.891 Å), and is 6.7 Å thick, with its lowest 44% of atoms held and Si outermost. In rev-vdW-DF2 it had the lowest surface energy of 15 endings of 5 low-index faces that aren't polar, each in its smallest cell, at chemical potentials midway between those of the film's equilibria with its two neighbouring solids. In rev-vdW-DF2's tests of this slab with Cl, CO and an adatom, a finer k-mesh than the energies' moved an energy of adsorption by up to 0.008 eV (0.5%), a wider cell (where the site was the same) by 0.005 eV (0.3%), and more held layers by 0.05 eV (3.1%), where the percentages are of those energies' mean size.", "method": "Plane-wave PAW DFT in our DFT code. rev-vdW-DF2 made the structures and vibrations, from starts that learned potentials proposed, and r²SCAN+rVV10, optB88-vdW and RPBE are single points on those structures. optB88-vdW is close kin to rev-vdW-DF2, so their agreement shows little. RPBE has no dispersion, so it binds large fragments too weakly, to the slab and to each other. A star marks what is adsorbed. Energies are electronic, with no zero-point energy unless they say so. PET-MAD ran with D3 dispersion. The slab is Mo48Si24, with its lowest 32 atoms held, in a cell of 1.35 nm² by 27.5 Å, with a dipole correction. Its k-mesh is 2×2 shifted for structures and 3×3 shifted for energies, which are extrapolated from a Gaussian smearing of 0.2 eV. Each energy had a search for lower electronic states. rev-vdW-DF2's also tested for a magnet, and the other methods have spin only where it found one. In a bond or a structure the slab's atoms are marked (s) and the layer's (l), and z is from the slab's highest atom under the layer alone. Atoms count as bonded within 1.22 times the sum of their covalent radii plus 0.1 Å, and hollows of different stacking aren't told apart. Wavenumbers are with the slab held still, so by the reduced mass the stretch of a bond to one of its atoms is too low, by up to about half where that atom is much the lighter. The layer is held still too, so the stretch of a heavy atom's bond to one of its light atoms can be several times too low. The layer's copies are spectators, and whatever the equation names is added to them. Every structure has that same count, which stay whole on the slab but are arranged anew, and its energy is taken against the layer alone, as its own search arranged it, which needn't be the lowest way. What is added can squeeze the spectators into the rest of a small cell, which can cost more than on a wide face at this coverage. Only a metal atom that is added, bare or in a complex, may bond to spectators, and not if one of its ligands is their like. Any other bond to one counts as another species, and so as another step. Whether such a layer would form, or last at a process's temperature, isn't tested here. Each reactant and product is at its lowest found, in a cell of its own with the whole layer. But MoCl5* was sought by landing the free molecule, so a lower form may lie behind a barrier. A path may pass through such a form, and the values still count from the given one.", "the_layer_alone_in_rev-vdW-DF2": {"copies_by_their_bonds": {"I to 1 Mo and 1 Si": 7}}, "search": "The learned potential PET-MAD began 18 scans and 40 guesses with the bonds half made, tried tops in 64 further arrangements of the spectators, and refined the lowest. DFT tried 4 of its lowest paths, and a lower one may exist. Moves between sites, of the spectators too, are taken to be faster than the step.", "known_errors": ["Against 15 barriers of small molecules on Ru, Rh, Ir and NiAl, derived from measurements (three are those of functionals that match molecular beams, one of them RPBE), the mean absolute error was 0.41 eV (46% of the mean size) in rev-vdW-DF2, 0.50 (55%) in r²SCAN+rVV10, 0.35 (39%) in optB88-vdW and 0.16 (18%) in RPBE. On average rev-vdW-DF2 put the 7 from the gas 0.56 eV (77%) too low, the 5 splittings on the surface 0.29 eV (31%) too low and the 3 recombinations 0.28 eV (22%) too high. In rev-vdW-DF2, 29 differences between them of over 0.2 eV (0.87 on average) were 58% off, and 86% had the right sign. So rev-vdW-DF2 missed our pass mark (0.2 eV and 25%, with differences under 50% off and 85% right in sign). RPBE met it. Trends between faces are barely tested. No measured case had a halogen, a precursor or a large ligand, or was on Mo or a silicide.", "In all 26 whole reactions that were checked against tabulated enthalpies (of metal halides, carbonyls and RuO₄), all four methods put the way from the gaseous precursor to the film too far uphill, by a mean 1.6 to 1.9 eV a molecule (47% to 57% of the mean size). Their spread doesn't show this error, and how it's shared among the steps is unknown.", "That check is of clean faces. Among spectators only two values were checked, water's binding among O on Ru and CO's barrier to burning among O on Rh (with 0.44 of a layer, against the measured 0.5), and the mean absolute error was 0.18 eV (20% of the mean size) in rev-vdW-DF2, 0.33 (37%) in r²SCAN+rVV10, 0.18 (21%) in optB88-vdW and 0.27 (30%) in RPBE. These are too few for a pass.", "A lower arrangement may exist. A fragment that is no step's reactant has seldom had such a start.", "Of 161 random states and tops on covered faces, a search twice as long from another seed found one lower by over 0.1 eV for 29 (18%), by 1.12 eV at most, and only a higher one for 25. It found one for 1 of the 2 that had none.", "In 14 random cases with no spin in the narrower cells, VASP's r²SCAN+rVV10 gave the saddles' heights over their two ends within 0.008 eV of this program's on average (1.0% of their mean size), and 0.04 eV at worst."], "outcome": "The top is a saddle that was converged on DFT's forces, with a negative curvature along its mode. DFT relaxations from its two sides gave the structures before and after it. Those could stop at 0.05 eV/Å, so either may be a shelf and no true minimum.", "top_above_the_reactants_eV": {"covered": {"rev-vdW-DF2": 0.42, "r²SCAN+rVV10": 0.44, "optB88-vdW": 0.38, "RPBE": 0.07, "range": "0.37 eV, 113% of their mean size (0.06 eV without RPBE)"}, "clean": {"rev-vdW-DF2": 0.19, "r²SCAN+rVV10": 0.35, "optB88-vdW": 0.14, "RPBE": 0.27}}, "top_above_the_free_molecule_eV": {"covered": {"rev-vdW-DF2": -1.3, "r²SCAN+rVV10": -1.6, "optB88-vdW": -1.48, "RPBE": 0.06, "range": "1.66 eV, 150% of their mean size (0.30 eV without RPBE)", "signs": "differ, but only by RPBE's"}, "clean": {"rev-vdW-DF2": -3.53, "r²SCAN+rVV10": -3.54, "optB88-vdW": -3.5, "RPBE": -1.74}}, "rise_of_the_top_from_the_clean_face_eV": {"rev-vdW-DF2": 2.22, "r²SCAN+rVV10": 1.94, "optB88-vdW": 2.02, "RPBE": 1.8, "range": "0.42 eV, 21% of their mean size (0.28 eV without RPBE)", "signs": "agree"}, "rates": {"about": "By transition-state theory, at kT/h over the highest in free energy of the top and the two sides, with no tunnelling, diffusion or count of equivalent paths. Where two fragments meet, a constant is per site, and is to be multiplied by both coverages. The adsorbate's atoms vibrate harmonically on a rigid slab, with imaginary modes and those under 50 cm⁻¹ raised to that, which understates the entropy of what is loosely bound. They leave out the layer's own vibrations and the entropy of its arrangements. The products apart have no energy here, so no rise to them is counted.", "°C": [200, 300, 400], "forward": {"rev-vdW-DF2_zero_point_change_to_the_top_eV": -0.01, "rev-vdW-DF2_prefactor_over_the_top_at_300_°C_per_s": "5.4e+12", "log10_rate_constant_per_s": {"rev-vdW-DF2": [8.3, 9.1, 9.7], "r²SCAN+rVV10": [8.1, 8.9, 9.5], "optB88-vdW": [8.7, 9.4, 9.9], "RPBE": [12.0, 12.2, 12.3], "range": [3.9, 3.3, 2.8], "range_without_RPBE": [0.6, 0.5, 0.4]}}, "from_the_gas": {"about": "Of an ideal gas that is trapped at every collision, and then either leaves or takes this step, on 15 sites a nm². It assumes a free way to where the path begins, which may be a ready hole in the layer, so the real chance may be orders of magnitude lower.", "collisions_per_site_and_s_at_10_Pa": [4900.0, 4400.0, 4100.0], "log10_chance_per_collision_if_the_way_in_is_free": {"rev-vdW-DF2": [0.0, 0.0, 0.0], "r²SCAN+rVV10": [0.0, 0.0, 0.0], "optB88-vdW": [0.0, 0.0, 0.0], "RPBE": [-6.5, -6.2, -5.9], "range": [6.5, 6.2, 5.9], "range_without_RPBE": [0.0, 0.0, 0.0]}}}, "in_rev-vdW-DF2": {"apart": {"MoCl5*": "Cl to 1 Si; Cl to 1 Mo; Mo to a spectator's I"}, "along_the_path": {"before": {"eV_against_the_top_on_the_structures_mesh": -0.45, "parting_Mo1–Cl5_Å": 2.48, "bonded": "Cl to 1 Si; Cl to 1 Mo; Mo to a spectator's I"}, "top": {"eV_against_the_top_on_the_structures_mesh": 0.0, "parting_Mo1–Cl5_Å": 3.6, "bonded": "Cl to 1 Mo; Mo to a spectator's I"}, "after": {"eV_against_the_top_on_the_structures_mesh": -0.04, "parting_Mo1–Cl5_Å": 4.39, "bonded": "Cl to 1 Mo; Mo to a spectator's I"}}, "at_the_top": {"bonds_to_the_slab_Å": {"Cl5–Mo(s)": [2.38]}, "own_bonds_Å": {"Mo1–Cl2": 2.25, "Mo1–Cl3": 2.28, "Mo1–Cl4": 2.3, "Mo1–Cl6": 2.26}, "bader_charge_e": -0.68, "bader_charges_e": {"Mo1": 1.69, "Cl2": -0.43, "Cl3": -0.48, "Cl4": -0.46, "Cl5": -0.55, "Cl6": -0.45}, "work_function_eV": {"the_layer_alone": 4.86, "with_it": 5.57}, "moment_of_the_cell_μB": 1.85, "wavenumbers_cm-1": "16i 25 40 60 73 86 96 110 114 123 135 152 177 270 332 359 393 407", "to_the_nearest_spectators_Å": ["Mo1–I(l) 2.93", "Cl3–I(l) 3.41", "Cl5–I(l) 3.43"], "structure_Å": "Mo1 0.00 0.00 4.43; Cl2 -1.96 0.45 5.43; Cl3 0.58 1.58 2.89; Cl4 1.30 1.01 6.03; Cl5 2.46 -0.73 1.91; Cl6 0.79 -2.07 4.90; Mo(s) 2.17 -0.75 -0.46; I(l) -1.62 -1.28 2.35; I(l) -2.37 3.07 2.09; I(l) 1.81 -4.09 2.02"}}, "notes": ["MoCl5* is bound differently on the clean face (Mo to 2 Mo and 2 Si; Cl to 1 Mo (×2); Cl to 1 Si (×2)), so the two faces' values are of unlike states.", "The two faces' tops are bound in unlike ways, so their difference includes a change of path."], "doubts": ["The barrier to getting through the layer from the gas has no estimate here, and may be what limits this step.", "Some of these results are doubtful; see the notes after them."], "notes_on_the_results": {"doubts": ["In rev-vdW-DF2 1 of 6 starts of MoCl5* didn't stay as they were. The lowest of those bonded to a spectator, or changed or pushed off one, 0.61 eV above the given state.", "On PET-MAD 14 of 112 starts of MoCl5* on the clean face broke up, so it may split as it lands. Its state is only the lowest that stayed whole."]}, "run_times": ["a search for a fragment's layers with the learned potential PET-MAD (84 atoms): 1,198 s on 16 vCPUs (AMD EPYC).", "anneals by molecular dynamics, and relaxations with a learned potential, and not DFT (79 atoms): 34 s on one shared H100.", "relaxations with a learned potential, and not DFT (79 atoms): 1 s on one shared H100.", "rev-vdW-DF2 relaxation of a slab in our DFT code, 4 runs (79 atoms): 76 to 94 s each on 16 vCPUs (AMD EPYC).", "rev-vdW-DF2 single point on a slab in our DFT code, with a search for lower electronic states, 4 runs (79 to 85 atoms): 33 to 851 s each on 16 vCPUs (AMD EPYC, Intel Xeon).", "a search for a fragment's poses with the learned potential PET-MAD (78 atoms): 893 s on 16 vCPUs (AMD EPYC).", "a search for a step's saddles with the learned potential PET-MAD, 2 runs (78 to 85 atoms): 878 to 1,124 s each on 16 vCPUs (AMD EPYC).", "a search for a fragment's poses among spectators with the learned potential PET-MAD (85 atoms): 656 s on 16 vCPUs (AMD EPYC).", "rev-vdW-DF2 search for a saddle and its ends in our DFT code, with the learned potential PET-MAD choosing the steps (85 atoms): 3,641 s on 16 vCPUs (Intel Xeon).", "r²SCAN+rVV10 single point on a slab in our DFT code, with a search for lower electronic states, 2 runs (79 to 85 atoms): 232 to 771 s each on 16 vCPUs (AMD EPYC).", "optB88-vdW single point on a slab in our DFT code, with a search for lower electronic states, 2 runs (79 to 85 atoms): 76 to 504 s each on 16 vCPUs (AMD EPYC).", "RPBE single point on a slab in our DFT code, with a search for lower electronic states, 2 runs (79 to 85 atoms): 65 to 389 s each on 16 vCPUs (AMD EPYC).", "rev-vdW-DF2 force constants of an adsorbate by finite differences in our DFT code (85 atoms): 1,534 s on 16 vCPUs (AMD EPYC)."]}